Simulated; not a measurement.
{"fragment": "C2H5", "formula": "C2H5", "covered_by": "PF3*, 3 in the cell, or 2.9 a nm²", "face": "Ir(111)", "about": "Part of a network of reactions for the thermal atomic layer deposition of Ir on itself. The slab was cut from the crystal at rev-vdW-DF2's lattice (a = 3.859 Å), and is 11.1 Å thick, with its lowest 67% of atoms held. In rev-vdW-DF2's tests of this slab with Cl, CO and an adatom, a finer k-mesh than the energies' moved an energy of adsorption by up to 0.02 eV (1.0%), a wider cell (where the site was the same) by 0.05 eV (2.3%), and more held layers by 0.06 eV (2.9%), where the percentages are of those energies' mean size.", "method": "Plane-wave PAW DFT in our DFT code. rev-vdW-DF2 made the structures and vibrations, from starts that learned potentials proposed, and r²SCAN+rVV10, optB88-vdW and RPBE are single points on those structures. optB88-vdW is close kin to rev-vdW-DF2, so their agreement shows little. RPBE has no dispersion, so it binds large fragments too weakly, to the slab and to each other. A star marks what is adsorbed. Energies are electronic, with no zero-point energy unless they say so. PET-MAD ran with D3 dispersion. The slab is Ir96, with its lowest 64 atoms held, in a cell of 1.03 nm² by 27.5 Å, with a dipole correction. Its k-mesh is 2×2 shifted for structures and 3×3 shifted for energies, which are extrapolated from a Gaussian smearing of 0.2 eV. Each energy had a search for lower electronic states. rev-vdW-DF2's also tested for a magnet, and the other methods have spin only where it found one. In a bond or a structure the slab's atoms are marked (s) and the layer's (l), and z is from the slab's highest atom under the layer alone. Atoms count as bonded within 1.22 times the sum of their covalent radii plus 0.1 Å, and hollows of different stacking aren't told apart. Wavenumbers are with the slab held still, so by the reduced mass the stretch of a bond to one of its atoms is too low, by up to about half where that atom is much the lighter. The layer is held still too, so the stretch of a heavy atom's bond to one of its light atoms can be several times too low. The layer's copies are spectators, and whatever the equation names is added to them. Every structure has that same count, which stay whole on the slab but are arranged anew, and its energy is taken against the layer alone, as its own search arranged it, which needn't be the lowest way. What is added can squeeze the spectators into the rest of a small cell, which can cost more than on a wide face at this coverage. Only a metal atom that is added, bare or in a complex, may bond to spectators, and not if one of its ligands is their like. Any other bond to one counts as another species, and so as another step. Whether such a layer would form, or last at a process's temperature, isn't tested here.", "the_layer_alone_in_rev-vdW-DF2": {"copies_by_their_bonds": {"P to 1 Ir": 3}}, "known_errors": ["Against 9 binding energies of H, O and small molecules on Ru, Rh and Ir, derived from measurements, the mean absolute error was 0.33 eV (29% of the mean size) in rev-vdW-DF2, 0.49 (43%) in r²SCAN+rVV10, 0.33 (29%) in optB88-vdW and 0.29 (25%) in RPBE. In rev-vdW-DF2, all of them were too strong. RPBE's error is mostly that of NH₃ and two alkanes, which it binds too weakly or not at all. In rev-vdW-DF2, 7 differences between them of over 0.2 eV (0.61 on average) were 25% off, and 100% had the right sign. So rev-vdW-DF2 missed our pass mark (0.2 eV and 25%, with differences under 50% off and 85% right in sign). Trends between faces are barely tested. No measured case had a halogen, a precursor or a large ligand, or was on Mo or a compound.", "That check is of clean faces. Among spectators only two values were checked, water's binding among O on Ru and CO's barrier to burning among O on Rh (with 0.44 of a layer, against the measured 0.5), and the mean absolute error was 0.18 eV (20% of the mean size) in rev-vdW-DF2, 0.33 (37%) in r²SCAN+rVV10, 0.18 (21%) in optB88-vdW and 0.27 (30%) in RPBE. These are too few for a pass.", "A lower arrangement may exist. A fragment that is no step's reactant has seldom had such a start.", "Of 161 random states and tops on covered faces, a search twice as long from another seed found one lower by over 0.1 eV for 29 (18%), by 1.12 eV at most, and only a higher one for 25. It found one for 1 of the 2 that had none.", "In 14 random cases with no spin in the narrower cells, VASP's r²SCAN+rVV10 gave the saddles' heights over their two ends within 0.008 eV of this program's on average (1.0% of their mean size), and 0.04 eV at worst."], "search": "The learned potential PET-MAD relaxed 72 starts, and then 32 changes to the lowest. Some were set aside, as it broke up (4 starts). Another learned potential relaxed the lowest again. DFT relaxed 5 of the proposed structures.", "reaction": "2 CH4(g) → C2H5* + 1.5 H2(g)", "its_energy_eV": {"covered": {"rev-vdW-DF2": 0.75, "r²SCAN+rVV10": 0.78, "optB88-vdW": 0.67, "RPBE": 1.65, "range": "0.98 eV, 102% of their mean size (0.11 eV without RPBE)", "signs": "agree"}, "clean": {"rev-vdW-DF2": 0.78, "r²SCAN+rVV10": 0.78, "optB88-vdW": 0.75, "RPBE": 1.58}}, "rise_from_the_clean_face_eV": {"rev-vdW-DF2": -0.02, "r²SCAN+rVV10": 0.0, "optB88-vdW": -0.08, "RPBE": 0.07, "range": "0.15 eV, of values near zero (0.08 eV without RPBE)", "signs": "differ, but only by RPBE's"}, "in_rev-vdW-DF2": {"bonded": "C to 1 Ir", "bonded_on_the_clean_face": "C to 1 Ir", "bonds_to_the_slab_Å": {"C1–Ir(s)": [2.14]}, "own_bonds_Å": {"C1–H2": 1.1, "C1–H3": 1.1, "C1–C4": 1.52, "C4–H5": 1.11, "C4–H6": 1.1, "C4–H7": 1.1}, "bader_charge_e": -0.05, "bader_charges_e": {"C1": -0.1, "H2": 0.01, "H3": 0.01, "C4": 0.02, "H5": 0.01, "H6": 0.0, "H7": -0.0}, "work_function_eV": {"the_layer_alone": 5.55, "with_it": 5.34}, "wavenumbers_cm-1": "63 96 126 238 245 445 654 897 922 996 1137 1200 1338 1392 1414 1426 2898 2931 2956 2968 2990", "to_the_nearest_spectators_Å": ["H2–F(l) 2.75", "H3–F(l) 2.81", "H7–F(l) 2.96"], "structure_Å": "C1 0.00 0.00 2.06; H2 0.52 -0.93 2.32; H3 -1.06 -0.12 2.33; C4 0.61 1.18 2.79; H5 0.54 1.02 3.88; H6 0.09 2.13 2.56; H7 1.68 1.31 2.55; Ir(s) 0.04 0.10 -0.08; F(l) 3.18 -1.27 2.92; F(l) -2.73 2.06 2.92; F(l) 3.47 3.64 2.92"}, "run_times": ["a search for a fragment's layers with the learned potential PET-MAD (128 atoms): 2,328 s on 16 vCPUs (AMD EPYC).", "anneals by molecular dynamics, and relaxations with a learned potential, and not DFT (108 atoms): 124 s on one shared H100.", "relaxations with a learned potential, and not DFT, 2 runs (108 to 115 atoms): 2 s each on one shared H100.", "rev-vdW-DF2 relaxation of a slab in our DFT code, 10 runs (108 to 115 atoms): 72 to 273 s each on 16 vCPUs (AMD EPYC, Intel Xeon).", "rev-vdW-DF2 single point on a slab in our DFT code, with a search for lower electronic states, 3 runs (108 to 115 atoms): 36 to 575 s each on 16 vCPUs (AMD EPYC).", "a search for a fragment's poses with the learned potential PET-MAD (103 atoms): 162 s on 16 vCPUs (AMD EPYC).", "a search for a fragment's poses among spectators with the learned potential PET-MAD (115 atoms): 558 s on 16 vCPUs (Intel Xeon).", "r²SCAN+rVV10 single point on a slab in our DFT code, with a search for lower electronic states, 2 runs (108 to 115 atoms): 253 to 311 s each on 16 vCPUs (AMD EPYC, Intel Xeon).", "optB88-vdW single point on a slab in our DFT code, with a search for lower electronic states, 2 runs (108 to 115 atoms): 64 to 129 s each on 16 vCPUs (AMD EPYC, Intel Xeon).", "RPBE single point on a slab in our DFT code, with a search for lower electronic states, 2 runs (108 to 115 atoms): 54 to 71 s each on 16 vCPUs (AMD EPYC).", "rev-vdW-DF2 force constants of an adsorbate by finite differences in our DFT code, 2 runs (115 atoms): 571 to 697 s each on 16 vCPUs (AMD EPYC, Intel Xeon)."]}